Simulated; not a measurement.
{"series": "surface segregation, as the face changes (dopant: Zn; its sublattice: cation sites; crystal: AlAs; cover: none)", "what_changes": "the face", "about": "These values are gathered from the members' own records, and the series may have further members that aren't given here. A pair of members is compared in the methods that have both. The methods disagree on it if two put it in opposite orders, each by more than any stated margin, and it's otherwise too close to tell if one is within that margin. Signs are counted likewise. A percentage is null where the mean size is within the margin. Agreement between methods doesn't show that they're right.", "quantities": [{"quantity": "the segregation energy from a deep layer to the lowest site in the outermost layer of the atoms that it replaces, with any cover left in place, in eV", "methods_and_checks": ["Plane-wave PAW DFT on slabs in the DFT code, with no zero-point terms. The structures were relaxed with r²SCAN+rVV10, and any other method is a single point on those. This sort of step missed our check against measurements. Against 6 measured segregation enthalpies on Si(001) and Ge(001), r²SCAN+rVV10 was off by 0.29 eV on average (53% of their mean size), and too low in 4. On the same structures the error was 0.30 eV (53%) in HSE06-D3(BJ), 0.26 eV (47%) in rev-vdW-DF2, 0.28 eV (51%) in RPBE. Of 9 differences over 0.3 eV between those cases, r²SCAN+rVV10 had the right sign in 8, and was off by 0.39 eV (72%) on average. The references are all one laboratory's, from growth that may not have reached equilibrium, and no compound was checked. RPBE has no dispersion term, so can put a state that dispersion binds, as it does a large adsorbed molecule, far too high. The methods' agreement is therefore also counted without it. "], "members": [{"member": "(001)-c(4×4)β", "note": "Its own record lists a doubt. The program warned of one of its states in HSE06-D3(BJ).", "r²SCAN+rVV10": -0.47, "HSE06-D3(BJ)": -0.68, "rev-vdW-DF2": -0.3, "RPBE": -0.37}, {"member": "(110)", "note": "Its own record lists a doubt. The program warned of one of its states in HSE06-D3(BJ).", "r²SCAN+rVV10": -0.59, "HSE06-D3(BJ)": -0.84, "rev-vdW-DF2": -0.42, "RPBE": -0.46}], "agreement": {"margin": 0.03, "all methods but RPBE": {"on_each_member's_sign": {"agree": 2, "disagree": 0}, "on_each_pair's_order": {"agree": 1, "disagree": 0}}, "all methods": {"on_each_member's_sign": {"agree": 2, "disagree": 0}, "on_each_pair's_order": {"agree": 1, "disagree": 0}}, "HSE06-D3(BJ) against r²SCAN+rVV10": {"on_each_member's_sign": {"agree": 2, "disagree": 0}, "on_each_pair's_order": {"agree": 1, "disagree": 0}, "mean_difference": -0.23, "mean_absolute_difference_as_percent_of_the_mean_size": 43.4, "mean_absolute_difference_in_changes_between_members_as_percent_of_their_mean_size": 33.3}, "rev-vdW-DF2 against r²SCAN+rVV10": {"on_each_member's_sign": {"agree": 2, "disagree": 0}, "on_each_pair's_order": {"agree": 1, "disagree": 0}, "mean_difference": 0.17, "mean_absolute_difference_as_percent_of_the_mean_size": 32.1, "mean_absolute_difference_in_changes_between_members_as_percent_of_their_mean_size": 0.0}, "RPBE against r²SCAN+rVV10": {"on_each_member's_sign": {"agree": 2, "disagree": 0}, "on_each_pair's_order": {"agree": 1, "disagree": 0}, "mean_difference": 0.115, "mean_absolute_difference_as_percent_of_the_mean_size": 21.7, "mean_absolute_difference_in_changes_between_members_as_percent_of_their_mean_size": 25.0}}}, {"quantity": "the segregation energy from a deep layer to the lowest site in the second outermost layer of the atoms that it replaces, with any cover left in place, in eV", "methods_and_checks": ["Plane-wave PAW DFT on slabs in the DFT code, with no zero-point terms. The structures were relaxed with r²SCAN+rVV10, and any other method is a single point on those. This sort of step missed our check against measurements. Against 6 measured segregation enthalpies on Si(001) and Ge(001), r²SCAN+rVV10 was off by 0.29 eV on average (53% of their mean size), and too low in 4. On the same structures the error was 0.30 eV (53%) in HSE06-D3(BJ), 0.26 eV (47%) in rev-vdW-DF2, 0.28 eV (51%) in RPBE. Of 9 differences over 0.3 eV between those cases, r²SCAN+rVV10 had the right sign in 8, and was off by 0.39 eV (72%) on average. The references are all one laboratory's, from growth that may not have reached equilibrium, and no compound was checked. RPBE has no dispersion term, so can put a state that dispersion binds, as it does a large adsorbed molecule, far too high. The methods' agreement is therefore also counted without it. "], "members": [{"member": "(001)-c(4×4)β", "note": "Its own record lists a doubt. The program warned of one of its states in HSE06-D3(BJ).", "r²SCAN+rVV10": -0.12, "HSE06-D3(BJ)": -0.16, "rev-vdW-DF2": -0.08, "RPBE": -0.07}, {"member": "(110)", "note": "Its own record lists a doubt. The program warned of one of its states in HSE06-D3(BJ).", "r²SCAN+rVV10": -0.09, "HSE06-D3(BJ)": -0.28, "rev-vdW-DF2": 0.06, "RPBE": 0.11}], "agreement": {"margin": 0.03, "all methods but RPBE": {"on_each_member's_sign": {"agree": 1, "disagree": 1}, "on_each_pair's_order": {"agree": 0, "disagree": 1}}, "all methods": {"on_each_member's_sign": {"agree": 1, "disagree": 1}, "on_each_pair's_order": {"agree": 0, "disagree": 1}}, "HSE06-D3(BJ) against r²SCAN+rVV10": {"on_each_member's_sign": {"agree": 2, "disagree": 0}, "on_each_pair's_order": {"agree": 0, "disagree": 0, "too_close_to_tell": 1}, "mean_difference": -0.115, "mean_absolute_difference_as_percent_of_the_mean_size": 109.5, "mean_absolute_difference_in_changes_between_members_as_percent_of_their_mean_size": null}, "rev-vdW-DF2 against r²SCAN+rVV10": {"on_each_member's_sign": {"agree": 1, "disagree": 1}, "on_each_pair's_order": {"agree": 0, "disagree": 0, "too_close_to_tell": 1}, "mean_difference": 0.095, "mean_absolute_difference_as_percent_of_the_mean_size": 90.5, "mean_absolute_difference_in_changes_between_members_as_percent_of_their_mean_size": null}, "RPBE against r²SCAN+rVV10": {"on_each_member's_sign": {"agree": 1, "disagree": 1}, "on_each_pair's_order": {"agree": 0, "disagree": 0, "too_close_to_tell": 1}, "mean_difference": 0.125, "mean_absolute_difference_as_percent_of_the_mean_size": 119.0, "mean_absolute_difference_in_changes_between_members_as_percent_of_their_mean_size": null}}}]}